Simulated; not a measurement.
{"formula": "K2TiBr4Cl2", "space_group": "C2/m", "property": "spin–orbit splittings at the band edges", "method": {"name": "r²SCAN with spin–orbit coupling", "program": "dft", "known_error": "In our tests on 11 semiconductors with no atom heavier than tellurium, r²SCAN's split-off energies were typically 5% under the measured ones (in Carrier and Wei, arXiv:cond-mat/0403409), while its gaps are usually too narrow, and its spin splittings have had only one test against measurement (Sakano et al., arXiv:1205.3005)."}, "notes": ["The bands, and so the gap, were made self-consistent with spin–orbit coupling, with no atom moved.", "The crystal has an inversion, which with time reversal keeps every level twofold, so no band's spins are split.", "Coordinates of k are in the reciprocal axes of the conventional cell.", "The remaining notes are on the crystal's structure and ground state.", "The gap of a halide in r²SCAN+rVV10 is typically 25 to 35% too narrow, by our tests."], "values": {"r²SCAN_gap_without_the_coupling_eV": 1.74, "r²SCAN_gap_with_the_coupling_eV": 1.7, "valence_top_at": "Γ", "conduction_bottom_at": "zone-boundary point k = (1, 0, 0)", "valence_spin_splitting_meV": 0, "valence_spin_splitting_coefficient_α_eV_Å": 0, "conduction_spin_splitting_meV": 0, "conduction_spin_splitting_coefficient_α_eV_Å": 0}, "structure": {"cell": {"a": 12.115, "b": 7.251, "c": 7.378, "beta": 127.87}, "sites": [["K", "4i", 0.2482, 0, 0.7705], ["Ti", "2a", 0, 0, 0], ["Br", "8j", 0.0286, 0.2448, 0.2688], ["Cl", "4i", 0.2399, 0, 0.1926]], "relaxed_in": "r²SCAN+rVV10", "starting_structure": "a calculated one from the Alexandria database"}, "ground_state": {"method": "r²SCAN+rVV10", "program": "dft", "energy_above_hull_meV_per_atom": 1, "magnetic_order": "none"}, "notes_on_the_results": {"notes": ["Without the coupling, neither edge is a threefold level that lies clear of the other bands, so no split-off energy is given."]}, "run_times": {"this_property": ["r²SCAN single point, 2 runs (9 atoms): 6 s (45 k-points) and 9 s (144 k-points) on 4 vCPUs (AMD EPYC).", "r²SCAN single point with band energies, 2 runs (9 atoms, 45 k-points): 6 s (bands at 20 k-points) and 10 s (bands at 77 k-points) on 4 vCPUs (AMD EPYC).", "r²SCAN+SOC single point with band energies (9 atoms, 45 k-points, with a search for the band edges over many further k-points): 24 s on 16 vCPUs (Intel Xeon).", "Together these used 8.5 vCPU-minutes."]}}